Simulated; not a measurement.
{"formula": "SrCaBr4", "space_group": "P2/m", "property": "relaxed structure and formation energy", "method": {"name": "r²SCAN+rVV10", "program": "dft", "known_error": "On layered crystals in our tests, it missed measured formation enthalpies by 0.08 eV per atom and volumes by 1.9% on average. Its competing phases and elements may have used any of our builds. Put on one zero, their energies agreed within 0.13 meV per atom in nine of ten, but about one magnetic run in fifty ended in another state."}, "notes": ["A learned potential took the relaxation's first steps, and DFT finished it. No distortion of lower symmetry was looked for, except any that an order of spins or orbitals brings, so the crystal may be unstable against one.", "The hull is built from a list of measured and predicted phases of these elements, in the same method. Most of those were relaxed by a learned potential and then loosely by DFT, which in a few left the potential's cell as it was.", "A label such as Br1 counts that element's sites, in the structure's order.", "The formation energy is relative to fcc Sr (ferromagnetic in r²SCAN+rVV10, unlike the real metal; the moments lower that metal by about 8 meV per Sr atom), fcc Ca and solid Br₂.", "Our list of phases has no other structure of this formula, so none was compared.", "The gap of a halide in r²SCAN+rVV10 is typically 25 to 35% too narrow, by our tests."], "values": {"formation_energy_eV_per_atom": -2.322, "energy_above_hull_meV_per_atom": 39, "cohesive_energy_eV_per_atom": 4.0, "band_gap_eV": 4.89, "gap_is_direct": true, "least_direct_gap_eV": 4.89, "density_g_per_cm3": 3.6, "volume_Å3_per_atom": 34.37, "magnetic_order": "none", "dimensions_of_bonding": 2, "is_polar": false, "nearest_neighbours_Å": {"Ca–Br": 2.9, "Sr–Br": 3.03}, "neighbours": {"Sr": "6 Br (4 at 3.03 and 2 at 3.04 Å) [SrBr₆ octahedron, angles 83 to 97°]", "Ca": "6 Br (2 at 2.90 and 4 at 2.92 Å) [CaBr₆ octahedron, angles 83 to 97°]", "Br1": "2 Ca at 2.92 Å and 1 Sr at 3.04 Å", "Br2": "1 Ca at 2.90 Å and 2 Sr at 3.03 Å"}, "lowest_mixture_of_other_formulas": [{"formula": "SrBr2", "space_group": "P4/n", "share_of_atoms": 0.5, "formation_energy_eV_per_atom": -2.424, "structure_is_from": "the Materials Project"}, {"formula": "CaBr2", "space_group": "R-3m", "share_of_atoms": 0.5, "formation_energy_eV_per_atom": -2.298, "structure_is_from": "Alexandria"}], "energy_above_that_mixture_meV_per_atom": 39}, "structure": {"cell": {"a": 6.215, "b": 4.365, "c": 7.601, "beta": 90.32}, "sites": [["Sr", "1a", 0, 0, 0], ["Ca", "1f", 0, 0.5, 0.5], ["Br", "2m", 0.2474, 0, 0.3463], ["Br", "2n", 0.2564, 0.5, 0.8203]], "relaxed_in": "r²SCAN+rVV10", "before_relaxation": {"source": "a calculated one from the Alexandria database", "space_group": "P2/m", "cell": {"a": 6.9, "b": 4.445, "c": 7.727, "beta": 90.9}, "sites": [["Sr", "1a", 0, 0, 0], ["Ca", "1f", 0, 0.5, 0.5], ["Br", "2m", 0.2235, 0, 0.3485], ["Br", "2n", 0.2293, 0.5, 0.8226]]}}, "notes_on_the_results": {"notes": ["Through its 6 Br, Sr shares edges with 2 Sr and 4 Ca. Through its 6 Br, Ca shares edges with 4 Sr and 2 Ca.", "The strongest bonds, judged by their lengths, form layers, and the shortest contact between those is Br–Br at 3.90 Å.", "The CaBr₂ in the mixture lies 7 meV per atom below a measured form, which is in space group Pnnm (COD 4031227).", "No moments survive from a start with parallel spins.", "The band gap is direct, at Γ."]}, "run_times": {"relaxation_and_ground_state": ["The learned potential PET-MAD, first guess at the structure, which DFT may not use (6 atoms): 13 s on 4 vCPUs (Intel Xeon).", "r²SCAN+rVV10 single point (6 atoms, 48 k-points, spin-polarised): 9 s on 4 vCPUs (Intel Xeon).", "r²SCAN+rVV10 relaxation, 2 runs (6 atoms, 48 k-points): 7 s (2 steps) and 20 s (8 steps) on 4 vCPUs (Intel Xeon).", "r²SCAN+rVV10 relaxation (6 atoms, 180 k-points, 2 steps): 11 s on 16 vCPUs (Intel Xeon).", "r²SCAN+rVV10 single point with band energies, 2 runs (6 atoms, 48 k-points): 6 s (bands at 10 k-points) and 10 s (bands at 96 k-points) on 4 vCPUs (Intel Xeon).", "Together these used 7.3 vCPU-minutes."]}}